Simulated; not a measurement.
{"formula": "HfCuAu", "space_group": "I4mm", "property": "magnetic moments under pressure", "method": {"name": "r²SCAN, from cells of slightly less and more volume with the shape and atoms relaxed, at 0 K", "program": "dft", "known_error": "In our tests of r²SCAN on three strongly magnetic metals, the net moment's fall with pressure was within 12% of the measured one in two of them, but three times too small in YFe₂, and in 29 crystals whose d ln m/d ln V was 1 or more, another meta-GGA found no magnetic order in half, and typically differed by a factor of two in the rest."}, "notes": ["The values leave out spin–orbit coupling."], "caution": "The crystal's structure or ground state is in some doubt; see the notes after the results.", "structure": {"cell": {"a": 3.411, "c": 8.601}, "sites": [["Hf", "2a", 0, 0, 0], ["Cu", "2a", 0, 0, 0.3333], ["Au", "2a", 0, 0, 0.6774]], "relaxed_in": "r²SCAN", "starting_structure": "a calculated one, made by putting other elements into a structure from the Materials Project or the Crystallography Open Database and relaxing it with the learned potential PET-OMat"}, "values": {"log_moment_slope_with_log_volume": 0.23, "hydrostatic_bulk_modulus_GPa": 158}, "ground_state": {"method": "r²SCAN", "program": "dft", "energy_above_hull_meV_per_atom": 64, "magnetic_order": "ferromagnetic", "kind_of_order_is_decided_in_this_method": false}, "notes_on_the_results": {"notes": ["With 2% less and more volume (steps of 0.02 in ln V), and the shape and atoms relaxed, in the same magnetic order, the pressure changes by +3.31 and −3.02 GPa, which is a bulk modulus of 158 GPa. Each 1% of volume changes a by 0.39% and c by 0.23%.", "The integral of the spin density's size, which is 0.11 μB per atom, changes by −0.44% when squeezed and by +0.48% when stretched, so d ln m/d ln V is 0.23. The net moment changes by +0.001 and −0.001 μB per formula unit.", "The remaining notes are on the crystal's structure and ground state.", "The magnetic order is undecided, since a rougher run with opposed spins, which are slight within the atomic spheres, ended near or below parallel spins and wasn't followed up. DFT often gives a metal weak moments that the real one lacks, so this one's may not be real."]}, "run_times": {"this_property": ["r²SCAN relaxation in a fixed cell, 7 runs (3 atoms, 4,608 k-points, spin-polarised): from 12 s (1 step) to 42 s (3 steps) on 16 vCPUs, summing to 2.8 min."]}}